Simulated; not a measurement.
{"formula": "Pb5I2F8", "space_group": "R3m", "property": "Seebeck coefficient against doping and temperature", "of": {"carriers": "holes"}, "method": {"name": "Boltzmann equation at a constant relaxation time, on HSE06's bands with spin–orbit coupling, as our own script fitted them to its levels and r²SCAN's", "program": "The DFT code and BoltzTraP2 26.3.1", "known_error": "In our only tests with gaps over 1 eV in r²SCAN, on three oxides and TiCoSb, whose gaps reach 2.2 eV, it fell short of all 14 measured coefficients, typically by a third. Our checks add no k-points between the lines that a note describes, so a value can occasionally be off by several times what they show, above all where many bands cross near an edge, as in a supercell."}, "notes": ["Each mass is that of one parabolic band with as many holes and the same conductivity or Seebeck coefficient.", "While one sign of carrier conducts, the coefficient depends on how the relaxation time changes with energy, and not on its length. The second set of values has scattering in proportion to the density of states, which in doped crystals missed measurements by more, nearly always falling short, and sometimes had the wrong sign.", "Doping only moves the Fermi level in the static crystal's bands, which is crude at 10²¹ per cm³. Phonon drag and polarons are left out, and whether the crystal can be so doped or so heated isn't calculated.", "The remaining notes are on the crystal's structure and ground state.", "Without spin–orbit coupling, the gap in r²SCAN+rVV10 of a halide of Tl or Pb is typically about 10% too narrow.", "With spin–orbit coupling a gap in r²SCAN+rVV10 is usually too narrow, so it needn't be nearer the real one than the gap without."], "caution": "Some of these results are doubtful; see the notes after them.", "values": {"net_doping_per_cm3": [1e+18, 1e+19, 1e+20, 1e+21], "seebeck_coefficient_microvolt_per_K": {"300 K": [481, 283, 95, 48], "600 K": [552, 354, 164, 83], "900 K": [614, 416, 228, 113]}, "seebeck_coefficient_with_scattering_by_density_of_states_microvolt_per_K": {"300 K": [469, 270, 78, 5], "600 K": [523, 324, 127, 1], "900 K": [560, 362, 165, 18]}, "seebeck_coefficient_by_axis_microvolt_per_K": {"a": {"300 K": [481, 283, 95, 48], "600 K": [552, 354, 164, 83], "900 K": [614, 416, 228, 113]}, "c": {"300 K": [null, null, null, null], "600 K": [null, null, null, null], "900 K": [null, null, null, null]}}, "conductivity_over_relaxation_time_1e18_per_ohm_m_s": {"300 K": [0.026, 0.25, 2.3, 13], "600 K": [0.022, 0.22, 2.0, 13], "900 K": [0.018, 0.18, 1.7, 12]}, "conductivity_over_relaxation_time_by_axis_1e18_per_ohm_m_s": {"a": {"300 K": [0.038, 0.38, 3.4, 19], "600 K": [0.033, 0.32, 3.0, 19], "900 K": [0.028, 0.27, 2.6, 19]}, "c": {"300 K": [null, null, null, null], "600 K": [null, null, null, null], "900 K": [null, null, null, null]}}, "fermi_level_below_the_valence_band_top_eV": {"300 K": [-0.09, -0.03, 0.06, 0.32], "600 K": [-0.23, -0.11, 0.03, 0.3], "900 K": [-0.39, -0.21, -0.01, 0.28]}, "conductivity_mass_in_electron_masses": {"300 K": [1.1, 1.1, 1.2, 2.2], "600 K": [1.3, 1.3, 1.4, 2.2], "900 K": [1.5, 1.5, 1.6, 2.3]}, "seebeck_mass_in_electron_masses": {"300 K": [0.91, 0.89, 0.73, 1.6], "600 K": [0.78, 0.78, 0.75, 1.4], "900 K": [0.85, 0.85, 0.87, 1.4]}, "highest_power_factor_over_relaxation_time_1e10_W_per_m_K2_s": {"300 K": 3.0, "600 K": 8.7, "900 K": 16}, "doping_at_that_power_factor_per_cm3": {"300 K": 1e+21, "600 K": 1e+21, "900 K": 1e+21}, "seebeck_coefficient_at_that_power_factor_microvolt_per_K": {"300 K": 48, "600 K": 83, "900 K": 113}, "with_a_coefficient_of_at_least_100_microvolt_per_K": {"highest_power_factor_over_relaxation_time_1e10_W_per_m_K2_s": {"300 K": 2.7, "600 K": 5.3}, "doping_at_that_power_factor_per_cm3": {"300 K": 4e+19, "600 K": 1e+20}, "seebeck_coefficient_at_that_power_factor_microvolt_per_K": {"300 K": 172, "600 K": 164}}, "gap_of_these_bands_eV": 2.97}, "structure": {"cell": {"a": 4.266, "c": 56.711}, "sites": [["Pb", "3a", 0, 0, 0], ["Pb", "3a", 0, 0, 0.0868], ["Pb", "3a", 0, 0, 0.2721], ["Pb", "3a", 0, 0, 0.4694], ["Pb", "3a", 0, 0, 0.5562], ["I", "3a", 0, 0, 0.7072], ["I", "3a", 0, 0, 0.8431], ["F", "3a", 0, 0, 0.1287], ["F", "3a", 0, 0, 0.2283], ["F", "3a", 0, 0, 0.3233], ["F", "3a", 0, 0, 0.4242], ["F", "3a", 0, 0, 0.5985], ["F", "3a", 0, 0, 0.7753], ["F", "3a", 0, 0, 0.9096], ["F", "3a", 0, 0, 0.9601]], "relaxed_in": "r²SCAN+rVV10", "starting_structure": "a calculated one from the Materials Project"}, "ground_state": {"method": "r²SCAN+rVV10", "program": "dft", "energy_above_hull_meV_per_atom": 48, "magnetic_order": "none"}, "notes_on_the_results": {"notes": ["The bands are r²SCAN's, corrected by a fit to HSE06's own levels at 34 k-points. Near the edges the fit misses a point that is left out of it by about 4 meV, on average.", "The bands have a gap of 2.97 eV, against a gap of 2.49 eV in r²SCAN with spin–orbit coupling.", "The sums count the calculated bands' states within 1.2 eV of the band edges, with BoltzTraP2's limit on the Fermi function's argument (fd._FD_XMAX) set to 60. For the second set, our script finds the mean squared velocity at each energy in bins of 0.005 meV, on up to eight randomly shifted k-meshes.", "BoltzTraP2 interpolated the bands from 844 k-points that symmetry leaves distinct, and misses further points near the edges by about 1 meV. The crystal's lattice planes lie up to 18.9 Å apart, so each k-point near a band edge was put on a line of 16 across the zone, at right angles to those planes. As a check, the sums were repeated with lines of half as many, and with a Fourier series that is smoother from one line to the next, each time with other random shifts. That changes the given tables of Seebeck coefficients and conductivities by 5% or less, with a coefficient's size taken as at least 86 μV/K and at most 500. Any that it changes by over 5%, or doesn't give, is null, as is an axis's coefficient wherever its conductivity is. So is any mass or power factor that rests on one, or itself changes by over 10%, or whose best doping isn't settled. The values along an axis are null wherever it conducts under 2% as well as the best, since the fit's errors of a few meV can exceed the bands' own dispersion along it.", "The values without an axis are for grains of all orientations side by side. It can conduct under 5% as well along c as it does at best, so the coefficient there is of little use.", "The highest power factor is sought among the dopings of 10¹⁷ to 10²¹ per cm³ that give the coefficient the carriers' own sign, and leave the Fermi level within 0.5 eV of the gap. At 300, 600 and 900 K it is still rising at one of those limits. At 300 and 600 K its coefficient is under 100 μV/K in size, so the carriers' own conduction of heat would leave a poor thermoelectric.", "The remaining notes are on the crystal's structure and ground state.", "The crystal's strongest bonds, judged by their lengths, formed layers before its relaxation, and now form a three-dimensional network."]}, "run_times": {"this_property": ["r²SCAN single point, 2 runs (15 atoms): 13 s (49 k-points) and 20 s (169 k-points) on 4 vCPUs (AMD EPYC).", "r²SCAN single point with band energies, 2 runs (15 atoms, 49 k-points): 18 s (bands at 19 k-points) and 26 s (bands at 29 k-points) on 4 vCPUs (AMD EPYC).", "r²SCAN+SOC single point with band energies, 5 runs (15 atoms, 49 k-points): from 9 s (bands at 6 k-points) to 45 s (bands at 56 k-points) on 16 vCPUs, summing to 2.2 min.", "Gaussian-process model of a hybrid's correction to the bands, 3 runs: 1 s each on 4 vCPUs (AMD EPYC), summing to 3 s.", "HSE06+SOC single point with band energies, 3 runs (15 atoms, 16 k-points, light settings): from 1.9 min (bands at 9 k-points) to 3.9 min (bands at 12 k-points) on 32 vCPUs, summing to 8.8 min.", "r²SCAN+SOC single point with band energies, 8 runs (15 atoms, 49 k-points, bands at 94 k-points): 35 s to 3.5 min each on 16 vCPUs, summing to 17 min.", "BoltzTraP2, band interpolation and Boltzmann transport, 3 runs (15 atoms): from 10 s (14 bands, 428 irreducible k-points) to 48 s (16 bands, 844 irreducible k-points) on 4 vCPUs (AMD EPYC), summing to 1.7 min.", "Together these used 10 vCPU-hours."]}}